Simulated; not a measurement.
{"formula": "YBiCu2O2Se2", "space_group": "P4mm", "property": "large polarons", "method": {"name": "r²SCAN, by Fröhlich's model and Feynman's solution of it, from the band masses, the Born charges and the vibrations at Γ", "program": "dft", "known_error": "In our tests on six simple semiconductors and halides, the electrons' coupling lay within 20% of the value that follows from measurements in five (listed by Devreese, arXiv:cond-mat/0004497) and was half of it in CuCl (whose measured phonon we took from memory), and holes, edges of d or f bands and compounds of Pb, Bi or Po weren't tested."}, "notes": ["Spin–orbit coupling is left out. Where an edge is made of the levels of Bi or Se, other than s levels, it can change that carrier's mass severalfold, and the other values change with the mass.", "Masses are in electron masses, at the polar phonons' energy from each band edge, and α is the Fröhlich coupling. The model leaves out short-range forces, which can trap a carrier whatever its α.", "Here k is in the reciprocal vectors of the cell that is given.", "The remaining notes are on the crystal's structure and ground state.", "r²SCAN binds monovalent Cu in oxides too weakly against divalent Cu and the metal, by about 0.1 eV for each Cu atom in our test against measurement. So it makes Cu₂O unstable against CuO and Cu, though the real one is stable.", "The ground state's two gaps alone don't show whether spin–orbit coupling has inverted the bands.", "r²SCAN puts Cu's and Ag's filled d levels too high, so such a compound's gap is typically 0.6 to 1.1 eV too narrow, and can close.", "With spin–orbit coupling a gap in r²SCAN is usually too narrow, unless the bands are inverted, so it needn't be nearer the real one than the gap without."], "caution": "Some of these results are doubtful; see the notes after them.", "values": {"electron_frohlich_coupling": 0.837, "electron_polaron_binding_meV": 25, "electron_polaron_mass_m_e": 0.25, "hole_frohlich_coupling": null, "hole_polaron_binding_meV": null, "hole_polaron_mass_m_e": null, "mean_longitudinal_polar_phonon_meV": 30}, "structure": {"cell": {"a": 3.89, "c": 8.886}, "sites": [["Y", "1a", 0, 0, 0], ["Bi", "1b", 0.5, 0.5, 0.2677], ["Cu", "2c", 0.5, 0, 0.6434], ["O", "2c", 0.5, 0, 0.13], ["Se", "1a", 0, 0, 0.47], ["Se", "1b", 0.5, 0.5, 0.8236]], "relaxed_in": "r²SCAN", "starting_structure": "a calculated one from the Open Quantum Materials Database"}, "ground_state": {"method": "r²SCAN", "program": "dft", "energy_above_hull_meV_per_atom": 60, "magnetic_order": "none"}, "notes_on_the_results": {"notes": ["ε∞ is 9.64 and ε₀ is 39.9, and 1/ε∞ − 1/ε₀, as a mean over directions, is 0.0777. The longitudinal polar modes that screen most lie between 13 and 63 meV. One mean stands for them only roughly.", "Electrons, at Z: the conductivity mass is 0.22, and α uses ⟨√m⟩² = 0.23. Summed over the polar modes, α is 0.84, and with a mean phonon of 30 meV the length √(ħ/2mω) is 23.5 Å. The polaron is bound by 25.4 meV, and its mass is 0.25. By direction and band, the masses run from about 0.17 to 0.51 or more, so one mass stands for them only roughly.", "Holes, at a point near k = (0.14, 0.14, 0): the conductivity mass is 1.2, and α uses ⟨√m⟩² = 1.3. Summed over the polar modes, α is 2.01, and with a mean phonon of 30 meV the length √(ħ/2mω) is 9.9 Å. The polaron is bound by 61.5 meV, and its mass is 1.9. By direction and band, the masses run from about 0.80 to 2.7 or more, so one mass stands for them only roughly. None of these numbers for the holes counts as a value, since in r²SCAN another valley at a point near k = (0.18, 0, 0.5), or a flat stretch of the band, lies within 0.05 eV of their edge, and the model leaves that out.", "With so narrow a calculated gap, ε∞ and a light band's mass can be far off, and the polarons' values with them.", "Spin–orbit coupling may invert the bands, and these values, which leave it out, could then be far off."]}, "run_times": {"this_property": ["r²SCAN DFPT Γ-point phonons, permittivity and Born charges with their ground state (8 atoms, 192 k-points, 605-point k-mesh for the density and further k-points of its own for the field's response): 79 s on 16 vCPUs (Intel Xeon).", "r²SCAN single point with band energies, 4 runs (8 atoms, 192 k-points): from 8 s (bands at 20 k-points) to 33 s (bands at 91 k-points) on 4 vCPUs, summing to 82 s.", "Together these used 27 vCPU-minutes."]}}